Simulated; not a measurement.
{"formula": "C18H10N2O", "space_group": "P-1", "property": "effective masses", "method": {"name": "r²SCAN+rVV10 without spin–orbit coupling or phonons, as the bare bands' conductivity masses, averaged over each edge's carriers at 300 K", "program": "The DFT code and BoltzTraP2 26.3.1", "known_error": "We have no test on crystals of molecules or on bands as narrow as its electrons', whose masses depend strongly on the functional, and whose real carriers often hop as small polarons."}, "notes": ["A carrier's mass is the harmonic mean over directions.", "The distance to the next band is the least at one k-point, among the states within 0.1 eV of the edge.", "Coordinates of k are in the reciprocal axes of the conventional cell."], "caution": "The crystal's structure or ground state is in some doubt; see the notes after the results.", "structure": {"cell": {"a": 7.199, "b": 9.308, "c": 9.857, "alpha": 76.83, "beta": 74.96, "gamma": 85.72}, "sites": [["C", "2i", 0.0558, 0.3682, 0.2382], ["C", "2i", 0.0703, 0.5407, 0.6824], ["C", "2i", 0.0878, 0.3899, 0.7471], ["C", "2i", 0.1038, 0.2194, 0.2872], ["C", "2i", 0.1649, 0.4292, 0.0981], ["C", "2i", 0.1842, 0.5879, 0.5359], ["C", "2i", 0.2011, 0.7345, 0.4555], ["C", "2i", 0.1985, 0.2922, 0.6752], ["C", "2i", 0.2133, 0.0916, 0.8853], ["C", "2i", 0.2338, 0.1381, 0.7367], ["C", "2i", 0.2593, 0.9475, 0.9435], ["C", "2i", 0.2887, 0.479, 0.4672], ["C", "2i", 0.2995, 0.0372, 0.648], ["C", "2i", 0.3122, 0.7677, 0.3159], ["C", "2i", 0.3265, 0.8479, 0.8549], ["C", "2i", 0.3454, 0.8935, 0.7074], ["C", "2i", 0.3981, 0.5116, 0.3256], ["C", "2i", 0.4085, 0.6561, 0.2498], ["H", "2i", 0.0102, 0.3491, 0.8574], ["H", "2i", 0.128, 0.8241, 0.502], ["H", "2i", 0.1662, 0.1688, 0.9552], ["H", "2i", 0.2426, 0.9134, 0.0586], ["H", "2i", 0.3244, 0.8823, 0.2599], ["H", "2i", 0.3117, 0.071, 0.5334], ["H", "2i", 0.3622, 0.7351, 0.9007], ["H", "2i", 0.3964, 0.8164, 0.6377], ["H", "2i", 0.4748, 0.4239, 0.2771], ["H", "2i", 0.4951, 0.6812, 0.1399], ["O", "2i", 0.2911, 0.3342, 0.5352], ["N", "2i", 0.1531, 0.0976, 0.3204], ["N", "2i", 0.2575, 0.4783, 0.9836]], "relaxed_in": "r²SCAN+rVV10", "starting_structure": "a measured one from the Crystallography Open Database"}, "values": {"electron_mass_mₑ": 6.7, "electron_masses_by_direction_mₑ": {"at 8° from b": 3.1, "at 14° from [10−1]": 13, "at 12° from [101]": 26}, "electron_density_of_states_mass_mₑ": 8.0, "effective_density_of_conduction_states_at_300_K_per_cm3": 5.7e+20, "conduction_bottom_at": "near k = (0.33, 0.45, 0.15)", "distance_to_the_next_conduction_band_eV": 0.12, "hole_mass_mₑ": 2.4, "hole_masses_by_direction_mₑ": {"at 6° from b": 1.2, "at 6° from a": 3.1, "at 7° from the normal to the ab plane": 10}, "hole_density_of_states_mass_mₑ": 2.9, "effective_density_of_valence_states_at_300_K_per_cm3": 1.3e+20, "valence_top_at": "zone-boundary point k = (0.5, 0.5, 0.5)", "distance_to_the_next_valence_band_eV": 0.09}, "ground_state": {"method": "r²SCAN+rVV10", "program": "dft", "energy_above_hull_meV_per_atom": 280, "magnetic_order": "none"}, "notes_on_the_results": {"notes": ["The conduction band comes within 0.02 eV of its bottom at the zone-boundary point k = (0.5, 0.5, 0.5) too.", "The remaining notes are on the crystal's structure and ground state.", "Its volume ends 7% smaller than in the measured structure from which it began. The calculation leaves out thermal and zero-point expansion.", "In our tests on crystals of molecules, so narrow a gap in r²SCAN+rVV10 was typically 25 to 40% narrower than HSE06's, which may itself be too narrow."]}, "run_times": {"this_property": ["r²SCAN+rVV10 single point with band energies, 6 runs (62 atoms, 18 k-points): from 11 s (bands at 50 k-points) to 75 s (bands at 320 k-points) on 16 vCPUs, summing to 4.1 min.", "BoltzTraP2, band interpolation and Boltzmann transport (62 atoms, 4 bands, 570 irreducible k-points): 4 s on 4 vCPUs (AMD EPYC).", "Together these used 65 vCPU-minutes."]}}